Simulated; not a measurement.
{"formula": "ScGaAl", "space_group": "P6_3/mmc", "property": "Bader charges", "method": {"name": "r²SCAN, with Bader's analysis of the density", "program": "our DFT code", "known_error": "In our tests on over 100 crystals, our DFT code's and VASP's mean charges of an element differed by 0.01 e in the median, and by about 0.3 e at most, in perchlorates, where our DFT code's match a calculation with all the electrons."}, "notes": ["A Bader charge is not an oxidation state: in a salt it's usually smaller, and in an alloy it also counts how the atoms share the space.", "Our own script averages the atoms' charges, and gives any maximum of the density on a bond between two like atoms of a non-metal or metalloid to those atoms.", "Electrons between the atoms, as in an electride, count as an atom's unless the density has a maximum there."], "structure": {"cell": {"a": 4.36, "c": 6.443}, "sites": [["Sc", "2a", 0, 0, 0], ["Ga", "2c", "1/3", "2/3", 0.25], ["Al", "2d", "1/3", "2/3", 0.75]], "relaxed_in": "r²SCAN", "starting_structure": "a calculated one from the Alexandria database"}, "values": {"mean_charges_e": {"Sc": 1.36, "Ga": -2.03, "Al": 0.67}, "mean_basin_volumes_Å3": {"Sc": 12.1, "Ga": 26.9, "Al": 14.1}}, "ground_state": {"method": "r²SCAN", "program": "our DFT code", "energy_above_hull_meV_per_atom": 18, "magnetic_order": "none"}, "notes_on_the_results": {"notes": ["The remaining notes are on the crystal's structure and ground state.", "Another structure of this formula, one from Alexandria in space group Pnma, lies 13 meV per atom below the crystal."]}, "run_times": {"this_property": ["Our DFT code, r²SCAN single point with Bader charges (6 atoms, 1,152 k-points): 18 s on 4 vCPUs (Intel Xeon)."]}}